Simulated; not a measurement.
{"formula": "NiRh14Zn", "space_group": "Amm2", "property": "relaxed structure and formation energy", "method": {"name": "r²SCAN", "program": "dft", "known_error": "On magnetic metals in our tests, it missed measured formation enthalpies by 0.08 eV per atom and volumes by 2% on average. Its competing phases and elements may have used any of our builds. Put on one zero, their energies agreed within 0.13 meV per atom in nine of ten, but about one magnetic run in fifty ended in another state."}, "notes": ["A learned potential took the relaxation's first steps, and DFT finished it. No distortion of lower symmetry was looked for, except any that an order of spins or orbitals brings, so the crystal may be unstable against one.", "The hull is built from a list of measured and predicted phases of these elements, in the same method. Most of those were relaxed by a learned potential and then loosely by DFT, which in a few left the potential's cell as it was.", "In our tests the cohesive energies of 22 transition metals missed by 0.4 eV per atom on average, and a compound carries its elements' errors in proportion.", "The states at the Fermi level are averaged over about 0.1 eV.", "A label such as Rh1 counts that element's sites, in the structure's order.", "The formation energy is relative to ferromagnetic fcc Ni, fcc Rh and hcp Zn.", "Our list of phases has no other structure of this formula, so none was compared.", "r²SCAN can give a metal moments that are too large, or that the real one lacks, and can choose the wrong order."], "values": {"formation_energy_eV_per_atom": -0.014, "energy_above_hull_meV_per_atom": 41, "cohesive_energy_eV_per_atom": 5.16, "band_gap_eV": 0.0, "states_at_fermi_level_per_eV_per_atom": 1.24, "unenhanced_sommerfeld_coefficient_mJ_per_K2_per_mol_of_atoms": 2.92, "density_g_per_cm3": 11.98, "volume_Å3_per_atom": 13.56, "magnetic_order": "antiferromagnetic", "kind_of_order_is_decided_in_this_method": true, "net_moment_μB_per_formula_unit": 0.0, "dimensions_of_bonding": 3, "is_polar": true, "nearest_neighbours_Å": {"Ni–Rh": 2.64, "Rh–Rh": 2.65, "Rh–Zn": 2.66}, "neighbours": {"Ni": "10 Rh at 2.64 to 2.70 Å and 2 Zn at 2.68 Å [anticuboctahedron]", "Rh1, Rh2 and Rh6": "12 Rh at 2.67 to 2.70 Å [anticuboctahedron]", "Rh3": "1 Ni at 2.64 Å and 11 Rh at 2.65 to 2.70 Å [cuboctahedron]", "Rh4": "1 Zn at 2.66 Å and 11 Rh at 2.66 to 2.69 Å [cuboctahedron]", "Rh5": "8 Rh at 2.65 to 2.70 Å, 2 Ni at 2.65 and 2.70 Å and 2 Zn at 2.67 and 2.68 Å [anticuboctahedron]", "Rh7": "10 Rh at 2.65 to 2.70 Å, 1 Ni at 2.66 Å and 1 Zn at 2.66 Å [cuboctahedron]", "Zn": "10 Rh (6 at 2.66, 2 at 2.67 and 2 at 2.68 Å) and 2 Ni at 2.68 Å [anticuboctahedron]"}, "lowest_mixture_of_other_formulas": [{"formula": "Rh", "share_of_atoms": 0.797}, {"formula": "RhZn", "space_group": "Pm-3m", "share_of_atoms": 0.125, "formation_energy_eV_per_atom": -0.436, "structure_is_from": "the Materials Project"}, {"formula": "Ni4Rh", "space_group": "I4/m", "share_of_atoms": 0.078, "formation_energy_eV_per_atom": -0.002, "structure_is_from": "Alexandria"}], "energy_above_that_mixture_meV_per_atom": 41}, "structure": {"cell": {"a": 8.724, "b": 5.369, "c": 9.263}, "sites": [["Ni", "2a", 0, 0, 0], ["Rh", "2b", 0.5, 0, 0.1682], ["Rh", "2b", 0.5, 0, 0.6681], ["Rh", "4c", 0.2467, 0, 0.8358], ["Rh", "4c", 0.2479, 0, 0.3352], ["Rh", "4d", 0, 0.2486, 0.7522], ["Rh", "4e", 0.5, 0.2502, 0.4188], ["Rh", "8f", 0.2471, 0.2487, 0.0852], ["Zn", "2a", 0, 0, 0.5021]], "relaxed_in": "r²SCAN", "before_relaxation": {"source": "a calculated one from the Alexandria database", "space_group": "Amm2", "cell": {"a": 8.859, "b": 5.427, "c": 9.363}, "sites": [["Ni", "2a", 0, 0, 0], ["Rh", "2b", 0.5, 0, 0.167], ["Rh", "2b", 0.5, 0, 0.6668], ["Rh", "4c", 0.2467, 0, 0.8349], ["Rh", "4c", 0.248, 0, 0.3344], ["Rh", "4d", 0, 0.2487, 0.7513], ["Rh", "4e", 0.5, 0.2498, 0.4176], ["Rh", "8f", 0.2474, 0.2491, 0.0842], ["Zn", "2a", 0, 0, 0.5013]]}}, "run_times": {"relaxation_and_ground_state": ["The learned potential PET-OMat, first guess at the structure, which DFT may not use (16 atoms): 8 s on 4 vCPUs (Intel Xeon).", "r²SCAN single point, 2 runs (16 atoms): 67 s (216 k-points, light settings) and 77 s (48 k-points, spin-polarised) on 4 vCPUs (Intel Xeon).", "r²SCAN single point, 12 runs (spin-polarised): from 32 s (16 atoms, 256 k-points, light settings) to 5.5 min (32 atoms, 512 k-points) on 16 vCPUs, summing to 22 min.", "r²SCAN relaxation, 3 runs (spin-polarised): from 88 s (16 atoms, 180 k-points, 5 steps) to 5.9 min (32 atoms, 512 k-points, 3 steps) on 16 vCPUs (Intel Xeon), summing to 11 min.", "r²SCAN single point with band energies (32 atoms, 512 k-points, bands at 111 k-points, spin-polarised): 8.2 min on 16 vCPUs (Intel Xeon).", "Together these used 11 vCPU-hours."]}}